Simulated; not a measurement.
{"formula": "Cr2GaC", "space_group": "P6_3/mmc", "property": "core-level shift in X-ray photoemission", "of": {"line": "C 1s", "reference": "graphite, in space group 194"}, "method": {"name": "r²SCAN without spin–orbit coupling, with a core electron lifted to the Fermi level on one atom in a supercell of 72 atoms, and the valence electrons relaxed (ΔSCF). Our own script subtracts the reference crystal's result", "program": "VASP 6.6.1", "known_error": "Our only tests on magnets were ten lines of Fe, Co, Ni, NiO, Co₃Sn₂S₂, CuBi₂O₄ and VN (to which r²SCAN gives moments), of which divalent Cu's lay 1.5 eV below the measured one, and the others from 0.7 below to 0.4 above, while in ionic oxides without moments most lines were about 1 eV too high."}, "notes": ["A positive shift is a higher binding energy than the reference's. The initial-state part is from the level's depth in the ground state, and the screening part is positive where the hole is screened less well than in the reference. Satellites, vibrations and surfaces are left out.", "The level's depth is from the crystal's own cell, and the screening part from two runs of the supercell with the same settings, with the hole and without. There the hole's atom is a species of its own, and the others may have softer PAW files.", "The reference was calculated at its measured structure.", "The remaining notes are on the crystal's structure and ground state.", "r²SCAN can give a metal moments that are too large, or that the real one lacks, and can choose the wrong order."], "values": {"binding_energy_from_the_fermi_level_eV": 282.41, "binding_energy_shift_eV": -1.99, "initial_state_part_eV": -0.74, "screening_part_eV": -1.24, "counted_from": "the Fermi level", "reference_counted_from": "the Fermi level"}, "structure": {"cell": {"a": 2.963, "c": 12.474}, "sites": [["Cr", "4f", "1/3", "2/3", 0.5834], ["Ga", "2c", "1/3", "2/3", 0.25], ["C", "2a", 0, 0, 0]], "relaxed_in": "r²SCAN", "starting_structure": "a calculated one from the Materials Project"}, "ground_state": {"method": "r²SCAN", "program": "our DFT code", "energy_above_hull_meV_per_atom": 0, "magnetic_order": "antiferromagnetic"}, "notes_on_the_results": {"notes": ["The spins were started in the crystal's antiferromagnetic order. The reference, graphite, is calculated with no moments allowed, so any shift includes what the moments themselves do."]}, "run_times": {"this_property": ["VASP, r²SCAN ground state with its core levels, 2 runs: 23 s (4 atoms, 7,290 k-points) and 4.2 min (8 atoms, 1,156 k-points, spin-polarised) on 16 vCPUs (AMD EPYC).", "VASP, r²SCAN ΔSCF core-level binding energy from a ground state and a core-hole run, 2 runs (48 k-points): 6.3 min (96 atoms) and 28 min (72 atoms, spin-polarised) on 16 vCPUs (AMD EPYC).", "Together these used 10 vCPU-hours.", "Its runs, timed or not, include those on its reference."]}}